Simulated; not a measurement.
{"property": "XPS core-level shifts at a defect", "host": "β-Ga₂O₃", "formula": "Ga2O3", "space_group": "C2/m", "defect": "Co on a site of Ga", "symbol": "Co_Ga(0)", "charge": 0, "series": ["Core-level shifts of the host's atoms around a guest on a site of Ga in β-Ga₂O₃"], "method": "Every value is calculated by DFT, and not measured, in the plane-wave PAW program VASP 6.6.1. The cell has 170 sites, on a lattice from r²SCAN in our DFT code, with one mean-value k-point, a cutoff of 410 eV, a finer grid for the density than usual and the PAW files Co, Ga_d_GW and O. The start is the lowest state of this charge in an earlier search of many sites, shapes and spins, in r²SCAN and HSE06. Its relaxation is in the meta-GGA r²SCAN, as a closed shell. That state's bonds, charges and core levels are used to choose at most three atoms, within 5.5 Å of the defect. On that structure, r²SCAN, the screened hybrid HSE06 and the GGA PBEsol give each one's binding energy as the difference of two total energies (ΔSCF), without and with a whole core hole. Its electron leaves the cell, the valence electrons relax, and the atoms and the other core electrons are held. The hole has no spin, and there is no spin–orbit coupling. Such an energy holds a constant of the PAW file, so only its shift is given, from a reference in the same supercell. Our own code aligns each cell with the perfect one by its far atoms' core levels, and takes out the potential of a charged defect's images, as Kumagai and Oba's point charges (Phys. Rev. B 89, 195205) in the crystal's calculated static permittivity. Bader charges are from critic2, with the smooth valence density summed in the whole density's basins, so they can differ from all-electron ones. The warm-ups start from neutral atoms' density, which in a charged cell draws a harmless warning from VASP's mixer (BRMIX).", "definitions": "A positive shift is to a higher binding energy. It's that between two peaks of one sample, with one Fermi level, in the limit of few defects. A defect that moves the Fermi level also moves all the peaks together, which isn't counted. A charged defect's own potential is counted, with no screening by free carriers or by a nearby defect of the other sign. The initial-state part is from the Kohn–Sham core level in the ground state, and the screening part is the rest, which is negative where the electrons screen the hole better than at the reference. The final state is the one that an SCF with a closed shell reached, and there are no satellites, widths or intensities. Few atoms lie beside a dilute defect, so a shift doesn't show that its peak could be seen. A small v is a vacancy.", "lab_check": "This method missed its lab check, whose mark was a mean miss of 25%. On 36 shifts of a host's atom with one or two known bonds changed, r²SCAN's mean miss was 0.63 eV, or 56% of the measured shifts' mean size (59% in HSE06 and 52% in PBEsol). Of the 34 that were measured at 0.3 eV or more, it gave 33 the right sign and 1 almost no shift, but it gave the smaller shift of Si–H in silicon the wrong sign. All are lines of O, C, Si, Ge or As, so no metal's line was checked, and none was measured at a lone defect in a bulk crystal. They are of the same bond at a surface, at an interface or in a film, where its strain, screening and charge differ. Our shift was too large in 13 of the 14 where our defect was charged (mostly O–H), and too small in 15 of the 22 where it was neutral. On 6 shifts between two forms of a guest, mostly in heavily doped or implanted samples, r²SCAN's mean miss was 2.55 eV (89%), with every sign right. Most of that miss is from two shifts in SiO₂ between forms of opposite charge, which it made about 2.5 times too large.", "known_error": "In our tests in r²SCAN, a cell about twice as large moved 35 shifts at 16 charged defects by a mean 0.02 eV (1.5% of their mean size) and at most 0.08, and 12 shifts at 6 neutral ones by a mean 0.04 eV (6%) and at most 0.15, at a deep defect in silicon. A cutoff of 600 eV with harder PAW files for the light elements moved 20 shifts by a mean 0.01 eV (0.7%). Like atoms' core levels in the perfect cells differ by up to 0.04 eV, and mostly by under 0.01, so a shift of under 0.1 eV means little. Searching 47 defects again, with three times the random moves, found a state that was over 0.1 eV lower at 5 of their 154 stable charges (3%), all in oxides.", "notes": ["In the search for starts, another spin was too close to this closed shell to tell which is lower.", "Co's own line isn't given, as this defect is the reference for Co's other forms in this crystal."], "lines": [{"line": "O 1s", "atom": "O4", "which": "the O whose bonds the defect changes most, or one of several such, which is on or near a site of its own, 1.9 Å from the nearest part of the defect", "neighbours_in_r²SCAN": "3 Ga at 1.87 to 2.08 Å and 1 Co at 1.93 Å", "Bader_charge_in_r²SCAN_e": -1.21, "against": "the line of O on the same kind of site in the perfect crystal", "shift_eV": {"r²SCAN": 0.04, "HSE06": 0.06, "PBEsol": 0.07}, "shift_from_the_mean_line_of_all_its_sites_eV": {"r²SCAN": 0.14, "HSE06": 0.16, "PBEsol": 0.19}, "agreement_between_methods": "The three methods agree that it's within 0.1 eV of zero. They span 0.03 eV.", "parts_in_r²SCAN_eV": {"initial_state": 0.25, "screening": -0.21}, "alignment_and_images_included_in_r²SCAN_eV": -0.01, "reference_sites_in_r²SCAN": [{"is_this_atom's": true, "share": 0.33, "neighbours": "4 Ga at 1.87 to 2.08 Å", "Bader_charge_e": -1.31, "shift_from_the_mean_eV": 0.1}, {"share": 0.33, "neighbours": "3 Ga at 1.84 to 1.94 Å", "Bader_charge_e": -1.3, "shift_from_the_mean_eV": 0.12}, {"share": 0.33, "neighbours": "3 Ga at 1.84 to 1.94 Å", "Bader_charge_e": -1.3, "shift_from_the_mean_eV": -0.22}]}, {"line": "Ga 2p", "atom": "Ga18", "which": "of the Ga at and around the defect, the one with the largest initial-state shift, which is on or near a site of its own, 3.4 Å from the nearest part of the defect", "neighbours_in_r²SCAN": "4 O at 1.84 to 1.88 Å", "Bader_charge_in_r²SCAN_e": 1.91, "against": "the line of Ga on the same kind of site in the perfect crystal", "shift_eV": {"r²SCAN": 0.02, "HSE06": 0.02, "PBEsol": 0.01}, "shift_from_the_mean_line_of_all_its_sites_eV": {"r²SCAN": 0.06, "HSE06": 0.07, "PBEsol": 0.08}, "agreement_between_methods": "The three methods agree that it's within 0.1 eV of zero. They span 0.01 eV.", "parts_in_r²SCAN_eV": {"initial_state": 0.05, "screening": -0.03}, "alignment_and_images_included_in_r²SCAN_eV": -0.01, "reference_sites_in_r²SCAN": [{"is_this_atom's": true, "share": 0.5, "neighbours": "4 O at 1.84 to 1.87 Å", "Bader_charge_e": 1.91, "shift_from_the_mean_eV": 0.04}, {"share": 0.5, "neighbours": "6 O at 1.94 to 2.08 Å", "Bader_charge_e": 2.0, "shift_from_the_mean_eV": -0.04}]}], "structure_in_r²SCAN": {"shape": "One Co lies on a 6-fold site of Ga, with 6 O at 1.91 to 1.97 Å. The site of Ga that holds Co is of kind 2 of 2, which has 6 O at 1.94 to 2.07 Å in the perfect crystal.", "largest_force_eV_per_Å": 0.03, "nearest_and_most_shifted_atoms": {"columns": "atom, x, y and z (Å from the defect's middle), Bader charge (e), and initial-state shift (eV; Ga 2p and O 1s) from its own site in the perfect crystal, or for one of the defect's own atoms from its reference", "rows": ["Co1 0.000 0.000 0.000 +1.45 –", "O2 -1.867 0.001 -0.416 -1.21 +0.02", "O3 0.346 -1.462 -1.203 -1.19 +0.13", "O4 1.834 0.001 0.585 -1.21 +0.25", "O5 0.346 1.463 -1.203 -1.19 +0.13", "O6 -0.179 -1.478 1.292 -1.22 +0.24", "O7 -0.177 1.478 1.293 -1.22 +0.24", "Ga8 -0.003 3.018 -0.092 +1.99 -0.01", "Ga9 -0.008 -3.018 -0.094 +1.99 -0.01", "Ga10 1.709 -1.514 1.997 +1.99 +0.01", "Ga11 1.711 1.519 1.997 +1.99 +0.01", "Ga12 3.177 0.000 -0.717 +1.91 +0.01", "Ga13 -2.878 -1.508 -0.701 +1.90 -0.03", "Ga14 -2.880 1.510 -0.702 +1.90 -0.03", "Ga15 -0.118 -1.496 -2.986 +1.90 +0.00", "Ga16 -0.118 1.501 -2.985 +1.90 +0.00", "Ga17 -1.513 1.508 2.612 +1.91 +0.05", "Ga18 -1.512 -1.512 2.613 +1.91 +0.05", "O19 -1.124 0.002 -3.330 -1.29 -0.06"]}, "primitive_cell_Å": ["0.0000 3.0398 0.0000", "-1.3888 0.0000 5.6410", "6.1283 -1.5199 0.0022"], "supercell_matrix": [[-2, -2, -1], [-4, 1, 0], [1, -1, -2]], "nearest_image_Å": 12.6}, "run_times": ["r²SCAN relaxation in VASP, with core levels and a triplet's single point (170 atoms): 1,953 s on 16 vCPUs (Intel Xeon).", "r²SCAN relaxation of the perfect cell in VASP, with core levels (170 atoms): 1,010 s on 16 vCPUs (AMD EPYC).", "r²SCAN single point in VASP, and its Bader charges in critic2, 2 runs (170 atoms): 614 to 1,218 s each on 16 vCPUs (AMD EPYC, Intel Xeon).", "r²SCAN single points without a core hole and with each, in VASP, from a semilocal warm-up, 3 runs (170 atoms): 1,488 to 2,180 s each on 16 vCPUs (AMD EPYC).", "HSE06 single point without a core hole, in VASP, from a semilocal warm-up, 2 runs (170 atoms): 2,408 to 3,158 s each on 16 vCPUs (AMD EPYC).", "HSE06 single point with a core hole, in VASP, from a semilocal warm-up, 7 runs (170 atoms): 2,048 to 4,040 s each on 16 vCPUs (AMD EPYC, Intel Xeon).", "PBEsol single points without a core hole and with each, in VASP, from a semilocal warm-up, 3 runs (170 atoms): 679 to 1,248 s each on 16 vCPUs (AMD EPYC).", "PBEsol single point without a core hole, in VASP, from a semilocal warm-up (170 atoms): 371 s on 16 vCPUs (AMD EPYC)."]}